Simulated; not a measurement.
{"material": "amorphous Si₉₁Al₉ oxynitride with 81% N", "family": "silicate glasses and oxynitrides", "design": {"base": "Si", "second": "Al", "second_percent": 9, "third": null, "third_percent": 0, "fourth": null, "fourth_percent": 0, "nitrogen": 81}, "nominal_atomic_percent": {"Al": 3.76, "N": 47.13, "O": 11.06, "Si": 38.05}, "method": "One cell of this glass, which learned potentials quenched from the melt and DFT then relaxed. One cell's values scatter about the glass's. Springs kept the hot anions from pairing. So fast a quench leaves more disorder than a real glass has, and the composition may really crystallise or unmix. VASP then calculated the cells in r²SCAN+rVV10 at one k-point, without spin. A cell counts as relaxed if no force is over 0.15 eV/Å. A learned potential proposes how the ions follow a strain or a field, and directions in which it slides are pinned. That can leave one cell's modulus a fifth too high. The moduli are Voigt's averages, an upper bound. Neighbours are counted within 1.32 times the cation's usual distance to its three nearest anions, and their means are over the cations. The mean bond length averages each kind of bond's median. The formation energy is from the elements' crystals and molecules, whose runs had their own cutoff and k-meshes, with no correction. The electrons' responses are plain r²SCAN's. The spectrum is of independent electrons on a finer mesh, with the empty bands raised by HSE06's shift. Tauc's line is fitted where α is 30,000 to 200,000 per cm, and no gap is given where it ends well below the cells' lowest transitions. The index is at 633 nm, from ε∞ in a finite field, with that spectrum's dispersion.", "check_against_measurements": {"summary": "Against measurements on dense films and bulk glasses of oxides and oxynitrides, this method's mean error, and its root-mean-square error in a change, were: density 1% low and 5% (45 cases); Young's modulus 18% low and 21% (29 cases); index 1% high and 3% (34 cases); dielectric constant κ 3% low and 37% (76 cases); Tauc gap 13% low and 23% (31 cases, and 1 with no value). Over amorphous materials of all sorts, they were 1% high and 2% for 50 bond lengths, and 1% high and 13% for 53 coordination numbers. No formation energy or thermal conductivity was compared.", "properties": {"density": {"bar": "met", "least_change_taken_as_resolved": "12%"}, "Young's modulus": {"bar": "missed, with an error in a change of 21% (23% among films), against a bar of 11% and 64% for predicting no change", "least_change_taken_as_resolved": "26%"}, "refractive index": {"bar": "missed, with an error in a change of 4.1% among films, against a bar of 3.5% and 19% for predicting no change", "least_change_taken_as_resolved": "7%"}, "dielectric constant κ": {"bar": "missed, with an error in a change of 37% (45% among films), against a bar of 15% and 90% for predicting no change", "least_change_taken_as_resolved": "57%"}, "Tauc gap": {"bar": "missed, with an error in a change of 23%, against a bar of 9% and 39% for predicting no change", "least_change_taken_as_resolved": "26%"}, "mean bond length": {"bar": "missed, with an error in a change of 2.7% among films, against a bar of 2% and 22% for predicting no change", "least_change_taken_as_resolved": "4%"}, "mean coordination number": {"bar": "missed, with an error in a change of 13% (15% among films), against a bar of 10% and 69% for predicting no change", "least_change_taken_as_resolved": "17%"}}}, "atoms_in_the_cell": {"Al": 4, "N": 46, "O": 11, "Si": 37}, "density_g_per_cm3": 2.925, "youngs_modulus_gpa": 212.5, "mean_coordination": 4.024, "mean_bond_length_angstrom": 1.74, "formation_energy_ev_per_atom": -1.407, "static_dielectric_constant": 7.754, "refractive_index": 1.924, "tauc_gap_ev": 5.182, "bulk_modulus_gpa": 142.794, "shear_modulus_gpa": 84.866, "electronic_dielectric_constant": 3.613, "hse06_gap_between_levels_at_gamma_ev": 4.347, "failures": [], "structure_from_the_learned_potential": {"cubic_cell_side_angstrom": 10.389, "positions_angstrom": {"Al": [[5.714, 3.528, 10.357], [6.505, 10.146, 1.484], [1.233, 8.83, 0.217], [7.884, 0.144, 4.202]], "N": [[7.133, 5.571, 0.092], [4.568, 9.489, 9.612], [9.308, 1.078, 4.78], [6.397, 9.387, 7.579], [0.517, 5.692, 2.021], [9.674, 4.282, 10.306], [5.672, 6.602, 8.056], [2.913, 2.934, 6.356], [2.746, 8.061, 1.227], [8.074, 1.135, 7.466], [4.5, 2.458, 4.463], [8.244, 10.27, 2.257], [4.466, 6.694, 10.38], [7.293, 3.057, 9.507], [3.03, 5.989, 7.674], [7.155, 0.293, 10.092], [3.702, 9.744, 4.12], [9.572, 6.904, 9.862], [6.243, 7.311, 5.579], [1.71, 5.761, 10.027], [1.649, 8.041, 6.047], [4.79, 1.785, 10.283], [5.294, 4.543, 6.365], [6.333, 0.394, 5.141], [9.109, 7.474, 6.59], [2.068, 8.726, 8.87], [0.284, 1.155, 2.148], [8.591, 7.26, 2.072], [0.252, 8.623, 2.957], [2.869, 1.256, 8.407], [2.313, 4.455, 4.014], [3.377, 7.273, 3.898], [5.562, 0.89, 2.554], [9.567, 1.575, 9.993], [4.489, 3.96, 8.923], [5.149, 5.152, 3.838], [3.96, 8.398, 6.686], [5.314, 3.434, 1.763], [9.914, 3.562, 3.718], [0.499, 6.06, 7.479], [5.193, 8.751, 1.857], [0.121, 6.207, 4.439], [1.161, 3.519, 8.451], [6.881, 8.042, 10.09], [7.787, 5.567, 4.858], [5.307, 1.768, 7.309]], "O": [[3.106, 1.691, 2.153], [10.005, 9.466, 0.401], [2.113, 0.111, 0.313], [8.83, 3.324, 6.112], [3.275, 5.396, 1.908], [1.509, 2.751, 0.474], [1.539, 1.877, 4.31], [7.139, 3.239, 3.977], [0.428, 1.551, 6.94], [8.202, 8.643, 4.291], [8.313, 5.272, 8.122]], "Si": [[9.277, 1.754, 6.379], [3.784, 8.556, 2.805], [2.994, 10.147, 9.202], [10.306, 7.005, 2.897], [0.333, 6.968, 5.987], [1.768, 1.415, 1.324], [4.673, 2.932, 6.22], [3.541, 5.614, 3.481], [4.957, 0.63, 4.114], [4.339, 2.202, 8.751], [7.949, 7.269, 5.338], [1.797, 2.256, 7.485], [8.128, 4.487, 9.558], [8.467, 3.991, 4.662], [9.36, 6.511, 8.068], [9.522, 0.487, 1.017], [0.678, 4.816, 3.551], [4.591, 5.254, 7.791], [4.347, 8.337, 0.455], [2.583, 7.735, 7.525], [2.964, 6.311, 0.652], [7.986, 1.529, 9.221], [0.01, 1.856, 3.716], [6.328, 9.473, 9.277], [6.508, 0.583, 6.843], [8.988, 8.784, 2.724], [5.572, 7.983, 6.986], [4.633, 1.891, 1.533], [5.998, 6.603, 9.7], [1.68, 5.19, 8.367], [5.653, 3.579, 3.369], [3.115, 8.425, 5.187], [6.061, 5.615, 5.214], [8.131, 7.074, 0.455], [2.702, 2.925, 4.662], [0.161, 5.666, 0.342], [0.247, 2.962, 9.86]]}}, "structure_relaxed_by_dft": {"cubic_cell_side_angstrom": 10.375, "positions_angstrom": {"Al": [[5.717, 3.53, 10.343], [6.496, 10.132, 1.485], [1.259, 8.827, 0.214], [7.86, 0.156, 4.187]], "N": [[7.109, 5.547, 0.085], [4.563, 9.475, 9.597], [9.297, 1.066, 4.772], [6.393, 9.371, 7.569], [0.501, 5.692, 2.022], [9.661, 4.272, 10.284], [5.658, 6.595, 8.036], [2.914, 2.929, 6.346], [2.743, 8.05, 1.234], [8.066, 1.12, 7.458], [4.493, 2.461, 4.449], [8.243, 10.262, 2.25], [4.448, 6.687, 10.355], [7.287, 3.039, 9.487], [3.023, 5.978, 7.644], [7.149, 0.283, 10.085], [3.686, 9.74, 4.112], [9.534, 6.884, 9.851], [6.223, 7.304, 5.56], [1.705, 5.749, 10.012], [1.639, 8.035, 6.042], [4.795, 1.781, 10.267], [5.29, 4.539, 6.342], [6.316, 0.394, 5.133], [9.083, 7.464, 6.586], [2.064, 8.715, 8.862], [0.298, 1.142, 2.147], [8.573, 7.259, 2.071], [0.244, 8.612, 2.999], [2.87, 1.254, 8.383], [2.308, 4.452, 4.015], [3.365, 7.269, 3.898], [5.566, 0.891, 2.557], [9.563, 1.564, 9.981], [4.491, 3.958, 8.904], [5.139, 5.154, 3.82], [3.947, 8.396, 6.679], [5.332, 3.43, 1.758], [9.897, 3.55, 3.703], [0.493, 6.066, 7.487], [5.187, 8.744, 1.86], [0.128, 6.19, 4.448], [1.161, 3.512, 8.432], [6.856, 8.021, 10.078], [7.784, 5.566, 4.841], [5.298, 1.765, 7.29]], "O": [[3.117, 1.705, 2.158], [10.017, 9.435, 0.408], [2.126, 0.122, 0.311], [8.84, 3.317, 6.108], [3.262, 5.388, 1.906], [1.513, 2.758, 0.48], [1.545, 1.869, 4.309], [7.122, 3.233, 3.996], [0.426, 1.54, 6.935], [8.169, 8.648, 4.29], [8.296, 5.262, 8.103]], "Si": [[9.266, 1.735, 6.37], [3.778, 8.546, 2.805], [2.998, 10.134, 9.175], [10.287, 6.997, 2.913], [0.324, 6.966, 5.989], [1.779, 1.421, 1.329], [4.673, 2.93, 6.202], [3.529, 5.611, 3.48], [4.946, 0.632, 4.109], [4.34, 2.199, 8.739], [7.926, 7.268, 5.327], [1.796, 2.25, 7.469], [8.117, 4.47, 9.537], [8.464, 3.987, 4.658], [9.336, 6.508, 8.064], [9.524, 0.475, 1.011], [0.672, 4.807, 3.546], [4.583, 5.247, 7.764], [4.343, 8.326, 0.456], [2.57, 7.727, 7.517], [2.957, 6.301, 0.649], [7.983, 1.513, 9.21], [0.015, 1.844, 3.711], [6.319, 9.455, 9.264], [6.499, 0.58, 6.832], [8.974, 8.775, 2.735], [5.559, 7.974, 6.973], [4.643, 1.892, 1.53], [5.975, 6.583, 9.68], [1.678, 5.181, 8.351], [5.648, 3.581, 3.364], [3.097, 8.428, 5.183], [6.056, 5.61, 5.19], [8.096, 7.054, 0.464], [2.699, 2.925, 4.656], [0.155, 5.66, 0.34], [0.253, 2.956, 9.844]]}}, "run_times": ["melt and quench on the learned potential PET-MAD-S 1.6 (with VASP's single points, to correct its pressure), 6 runs (98 to 103 atoms): 5,552 to 8,098 s each on 4 vCPUs (AMD EPYC).", "r²SCAN+rVV10 relaxation in VASP, 6 runs (98 to 103 atoms): 167 to 418 s each on 16 vCPUs (AMD EPYC, Intel Xeon).", "r²SCAN response to a field in VASP, 4 runs (98 to 103 atoms): 414 to 1,037 s each on 16 vCPUs (AMD EPYC, Intel Xeon).", "r²SCAN+rVV10 force constants in VASP, 4 runs (98 to 103 atoms): 406 to 541 s each on 16 vCPUs (AMD EPYC, Intel Xeon).", "r²SCAN+rVV10 elastic constants in VASP, 6 runs (98 to 103 atoms): 556 to 787 s each on 16 vCPUs (AMD EPYC, Intel Xeon).", "HSE06 levels in VASP, 4 runs (98 to 103 atoms): 55 to 114 s each on 16 vCPUs (AMD EPYC, Intel Xeon).", "r²SCAN optical spectrum in VASP, 4 runs (98 to 103 atoms): 273 to 479 s each on 16 vCPUs (AMD EPYC, Intel Xeon)."]}